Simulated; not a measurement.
{"formula": "Ca5Al6O14", "space_group": "Cmc2_1", "property": "orbital make-up of the electronic states", "method": {"name": "r²SCAN, with Löwdin's projections of the states", "program": "our DFT code", "known_error": "In our tests on 61 crystals, our DFT code and VASP agreed within 0.05 eV on a centre and 1 point on a share nine times in ten, but another choice of orbitals often changes a share by 10 to 60% of itself, and typically moves a centre by 0.1 eV, or by 0.3 for an early metal's d and 0.7 for a metal's p."}, "notes": ["Our DFT code projects the states on free atoms' orbitals, made orthogonal by Löwdin's method, and our own script averages over energy, so counts and shares are approximate.", "A shell's centre is the mean energy of the middle 80% of its filled states, over all its element's atoms, and its marks are the means around their 10% and 90% points. Its count includes its share of the bonds, so a formally empty shell has one too.", "What a shell has below the lowest energy that is counted, as in the 2s bands of N, O and F, is left out, so its count can be short.", "Energies are from the valence-band top, and states are counted down to −12 eV. A shell may have gaps between its marks, so its centre is a mean and needn't be a level. Weight in a distant band can pull a mark far out, and the centre too.", "The shares of the highest filled and the lowest empty state are means over any states that are degenerate with them. Those within 0.3 eV can differ, since a flatter band nearby can outweigh that state.", "The empty d shell of Ca is projected on for the shares, and not for the counts.", "The d shell of Ca is wide enough to take in part of the neighbours' states, so its weight in the filled states can be too high.", "The remaining notes are on the crystal's structure and ground state.", "The gap in r²SCAN is typically 20 to 30% too narrow, by our tests."], "caution": "Some of these results are doubtful; see the notes after them.", "values": {"filled_shells": {"Al 3p": {"electrons_per_atom": 0.7, "centre_eV": -2.85, "lower_mark_eV": -4.2, "upper_mark_eV": -1.3}, "O 2p": {"electrons_per_atom": 5.3, "centre_eV": -1.77, "lower_mark_eV": -3.9, "upper_mark_eV": -0.3}}, "shares_within_0.3_eV_of_the_valence_band_top_percent": {"O 2p": 93, "Ca 3d": 3, "Al 3p": 1, "the rest": 2}, "shares_within_0.3_eV_of_the_conduction_band_bottom_percent": {"Ca 3d": 7, "O 2p": 4, "Al 3p": 3, "the rest": 86}, "shares_of_the_highest_filled_state_percent": {"O 2p": 94, "Ca 3d": 3, "Al 3p": 1, "the rest": 2}, "shares_of_the_lowest_empty_state_percent": {"Ca 3d": 6, "O 2p": 1, "Al 3p": 1, "the rest": 91}}, "structure": {"cell": {"a": 11.264, "b": 10.977, "c": 10.283}, "sites": [["Ca", "4a", 0, 0.0245, 0], ["Ca", "8b", 0.1416, 0.3182, 0.0423], ["Ca", "8b", 0.1586, 0.3936, 0.4917], ["Al", "4a", 0, 0.201, 0.3019], ["Al", "4a", 0, 0.4988, 0.7785], ["Al", "8b", 0.1435, 0.1459, 0.7325], ["Al", "8b", 0.2442, 0.0985, 0.2657], ["O", "4a", 0, 0.1272, 0.6737], ["O", "4a", 0, 0.1987, 0.1329], ["O", "4a", 0, 0.3544, 0.3528], ["O", "4a", 0, 0.4929, 0.1093], ["O", "8b", 0.1271, 0.4358, 0.8562], ["O", "8b", 0.1263, 0.1317, 0.3703], ["O", "8b", 0.1593, 0.1488, 0.9015], ["O", "8b", 0.2152, 0.2767, 0.6656], ["O", "8b", 0.2261, 0.0249, 0.6566]], "relaxed_in": "r²SCAN", "starting_structure": "a measured one from the Crystallography Open Database"}, "ground_state": {"method": "r²SCAN", "program": "our DFT code", "energy_above_hull_meV_per_atom": 0, "magnetic_order": "none"}, "notes_on_the_results": {"notes": ["The rest of the states lies in shells that aren't named, such as most elements' outer s, or in no orbital, as between the atoms. At the conduction-band bottom it is so large that the named shells are a poor description. Most metals' empty p shells aren't projected on, so their neighbours' counts and shares take in part of that weight."]}, "run_times": {"this_property": ["Our DFT code, r²SCAN single point with density of states, 2 runs (50 atoms, 48 k-points, 294-point k-mesh for the density of states): 3.1 min each on 16 vCPUs (AMD EPYC).", "Of these, the runs added for the analysis of the shells used 50 vCPU-minutes.", "Of these, the runs added for the analysis of the band edges used 49 vCPU-minutes."]}}